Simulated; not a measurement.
{"formula": "CsClO3", "space_group": "R3m", "property": "phonon spectrum", "method": {"name": "harmonic phonons by finite displacements in r²SCAN", "program": "The DFT code for the forces and phonopy 4.13 for the interpolation, with our own scripts for the force constants and sums", "known_error": "In our tests of r²SCAN on insulators without moments, the highest optical frequency at Γ, without any longitudinal shift, was typically 1.3% from the measured one (91 crystals) and the entropy at 298 K 1.2% (62), with nine in ten within about 6 and 4%, but one soft polar mode was 30% too low."}, "notes": ["The force constants are from frozen waves at 13 distinct wavevectors, on a superlattice that is at least 18 Å across.", "The LO–TO splitting is from Born charges and ε∞ found by perturbation theory with r²SCAN.", "The optical frequencies at Γ are without the shift of the longitudinal modes.", "The sums over the modes are given whether or not the crystal survives to each temperature, and leave out anharmonicity and thermal expansion.", "An instability between the calculated wavevectors could be missed, as could a weak one to a uniform strain.", "The Debye temperature is that of a Debye spectrum with the same mean frequency, and can lie far from the usual one, which rests on the sound waves.", "The dispersion's lines are in the reciprocal axes of the conventional cell, and run from Γ up to the wave that doubles the primitive cell. A point with * is interpolated, which is least sure for the lowest branches, and can make a real mode imaginary. At ζ = 0 the longitudinal modes have their shift for that direction.", "Wavevectors q are in the reciprocal axes of the conventional cell.", "The remaining notes are on the crystal's structure and ground state.", "The gap in r²SCAN is typically 20 to 30% too narrow, by our tests."], "values": {"has_imaginary_modes": false, "highest_frequency_cm-1": 1016, "optical_frequencies_at_gamma_cm-1": [79, 90, 90, 122, 130, 130, 478, 478, 608, 939, 949, 949], "highest_longitudinal_frequency_at_gamma_cm-1": 1016, "frequencies_at_zone_boundary_cm-1": {"q = (1/2, 0, 1/2)": [44, 49, 72, 77, 80, 103, 118, 131, 134, 478, 483, 609, 935, 946, 999], "q = (0, 1/2, 1)": [46, 48, 57, 84, 96, 105, 107, 116, 129, 482, 483, 607, 934, 966, 976], "q = (0, 0, 3/2)": [58, 62, 62, 88, 88, 101, 111, 112, 112, 482, 482, 607, 939, 976, 976]}, "dispersion_cm-1": {"(ζ, 0, 0)": {"ζ = 0": [0, 0, 0, 79, 90, 111, 122, 130, 145, 478, 483, 608, 939, 949, 1016], "ζ = 3/8*": [34, 38, 60, 80, 88, 100, 119, 130, 135, 479, 484, 608, 938, 952, 1005], "ζ = 3/4": [48, 56, 63, 86, 93, 99, 110, 121, 123, 480, 482, 608, 938, 961, 981], "ζ = 9/8*": [51, 52, 62, 89, 94, 104, 107, 114, 120, 481, 481, 608, 940, 967, 972], "ζ = 3/2": [46, 48, 57, 84, 96, 105, 107, 116, 129, 482, 483, 607, 934, 966, 976]}, "(ζ, ζ, 0)": {"ζ = 0": [0, 0, 0, 79, 90, 111, 122, 130, 145, 478, 483, 608, 939, 949, 1016], "ζ = 1/6*": [26, 32, 48, 79, 89, 105, 120, 130, 138, 478, 484, 608, 938, 952, 1009], "ζ = 1/4": [36, 43, 67, 77, 90, 98, 118, 128, 134, 479, 484, 607, 936, 954, 1002], "ζ = 1/3*": [44, 50, 68, 77, 94, 95, 115, 124, 130, 480, 484, 607, 935, 958, 992], "ζ = 1/2": [46, 48, 57, 84, 96, 105, 107, 116, 129, 482, 483, 607, 934, 966, 976]}, "(0, 0, ζ)": {"ζ = 0": [0, 0, 0, 90, 90, 113, 122, 130, 130, 478, 478, 617, 946, 949, 949], "ζ = 3/8*": [24, 24, 35, 90, 90, 109, 119, 128, 128, 478, 478, 615, 945, 953, 953], "ζ = 3/4": [44, 44, 57, 92, 92, 105, 112, 121, 121, 480, 480, 611, 942, 962, 962], "ζ = 9/8*": [57, 57, 60, 91, 91, 104, 108, 113, 113, 481, 481, 608, 940, 972, 972], "ζ = 3/2": [58, 62, 62, 88, 88, 101, 111, 112, 112, 482, 482, 607, 939, 976, 976]}}, "density_of_states": {"bin_width_cm-1": 100, "percent_of_modes": [35, 25, 0, 0, 13, 0, 7, 0, 0, 19, 1]}, "mean_frequency_cm-1": 349, "mean_frequency_by_element_cm-1": {"Cs": 58, "Cl": 478, "O": 404}, "debye_temperature_of_the_mean_frequency_K": 670, "widest_gap_cm-1": 333, "branch_groups": [{"branches": 9, "range_cm-1": [0, 145], "kinetic_energy_percent": {"O": 51, "Cs": 33, "Cl": 16}}, {"branches": 2, "range_cm-1": [478, 484], "kinetic_energy_percent": {"O": 88, "Cl": 12}}, {"branches": 1, "range_cm-1": [607, 617], "kinetic_energy_percent": {"O": 69, "Cl": 31}}, {"branches": 3, "range_cm-1": [934, 1016], "kinetic_energy_percent": {"O": 65, "Cl": 35}}], "zero_point_energy_meV_per_atom": 65.0, "vibrational_free_energy_meV_per_atom": {"50 K": 64, "100 K": 59, "200 K": 39, "298 K": 11, "600 K": -111, "1000 K": -326}, "vibrational_entropy_J_per_K_mol_atoms": {"50 K": 5.9, "100 K": 13.7, "200 K": 23.9, "298 K": 31.0, "600 K": 45.5, "1000 K": 57.4}, "isochoric_heat_capacity_J_per_K_mol_atoms": {"50 K": 9.0, "100 K": 13.2, "200 K": 16.4, "298 K": 18.8, "600 K": 22.5, "1000 K": 24.0}, "isochoric_specific_heat_at_298_K_J_per_g_K": 0.434, "mean_on_site_force_constant_N_per_m": {"Cs": 30, "Cl": 799, "O": 264}, "rms_displacement_along_one_axis_at_298_K_Å": {"Cs": 0.157, "Cl": 0.144, "O": 0.179}, "rms_displacement_along_one_axis_at_0_K_Å": {"Cs": 0.05, "Cl": 0.056, "O": 0.08}, "rms_displacement_by_axis_at_298_K_Å": {"Cs": {"c": 0.17, "perpendicular to c": 0.15}, "Cl": {"c": 0.142, "perpendicular to c": 0.145}, "O": {"c": 0.2, "perpendicular to c": 0.167}}}, "measured": ["Measured: standard entropy 156.1 J/(mol K).", "Measured: standard entropy 151.6 J/(mol K) (298.15 K).", "Measured: standard entropy 163 J/(mol K) (hexagonal)."], "structure": {"cell": {"a": 6.434, "c": 8.211}, "sites": [["Cs", "3a", 0, 0, 0], ["Cl", "3a", 0, 0, 0.4644], ["O", "9b", 0.1241, 0.8759, 0.3953]], "relaxed_in": "r²SCAN", "starting_structure": "a measured one from the Crystallography Open Database"}, "ground_state": {"method": "r²SCAN", "program": "dft", "energy_above_hull_meV_per_atom": 90, "magnetic_order": "none"}, "notes_on_the_results": {"notes": ["The zone's boundary is listed only where a wave doubles the cell. The softest mode there has 93% of its kinetic energy on Cs, and moves the atoms mostly along c. Cs moves furthest."]}, "run_times": {"this_property": ["r²SCAN single point, 111 runs: from 8 s (5 atoms, 128 k-points) to 29 s (20 atoms, 32 k-points) on 4 vCPUs (AMD EPYC), summing to 40 min.", "r²SCAN DFPT permittivity and Born charges with their ground state (5 atoms, 108 k-points, further k-points of its own for the field's response): 14 s on 4 vCPUs (AMD EPYC).", "phonopy, phonon spectrum and thermal properties from given force constants (5 atoms): 2 s on 4 vCPUs (AMD EPYC).", "phonopy, phonon density of states from given force constants (5 atoms): 2 s on 4 vCPUs (AMD EPYC).", "phonopy, phonon dispersion from given force constants (5 atoms): 2 s on 4 vCPUs (AMD EPYC).", "Together these used 2.7 vCPU-hours."]}}